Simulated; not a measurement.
{"step": "Rh(EtCp)(chd)* → Rh(EtCp)* + chd*", "covered_by": "NH*, 9 in the cell, or 5.7 a nm²", "abbreviations": {"EtCp": "ethylcyclopentadienyl, C7H9", "chd": "1,3-cyclohexadiene, C6H8"}, "face": "Rh(111)", "about": "Part of a network of reactions for the thermal atomic layer deposition of Rh on itself. The slab was cut from the crystal at rev-vdW-DF2's lattice (a = 3.811 Å), and is 6.6 Å thick, with its lowest 50% of atoms held. In rev-vdW-DF2's tests of this slab with Cl, CO and an adatom, a finer k-mesh than the energies' moved an energy of adsorption by up to 0.01 eV (0.6%), a wider cell (where the site was the same) by 0.04 eV (2.1%), and more held layers by 0.06 eV (3.0%), where the percentages are of those energies' mean size. The clean slab has no moment in rev-vdW-DF2, but r²SCAN+rVV10 has a magnetic state that is 3 meV an atom lower, which isn't used.", "method": "Plane-wave PAW DFT in our DFT code. rev-vdW-DF2 made the structures and vibrations, from starts that learned potentials proposed, and r²SCAN+rVV10, optB88-vdW and RPBE are single points on those structures. optB88-vdW is close kin to rev-vdW-DF2, so their agreement shows little. RPBE has no dispersion, so it binds large fragments too weakly, to the slab and to each other. A star marks what is adsorbed. Energies are electronic, with no zero-point energy unless they say so. PET-MAD ran with D3 dispersion. The slab is Rh100, with its lowest 50 atoms held, in a cell of 1.57 nm² by 27.5 Å, with a dipole correction. Its k-mesh is 2×2 shifted for structures and 3×3 for energies, which are extrapolated from a Gaussian smearing of 0.2 eV. Each energy had a search for lower electronic states. rev-vdW-DF2's also tested for a magnet, and the other methods have spin only where it found one. In a bond or a structure the slab's atoms are marked (s) and the layer's (l), and z is from the slab's highest atom under the layer alone. Atoms count as bonded within 1.22 times the sum of their covalent radii plus 0.1 Å, and hollows of different stacking aren't told apart. Wavenumbers are with the slab held still, so by the reduced mass the stretch of a bond to one of its atoms is too low, by up to about half where that atom is much the lighter. The layer is held still too, so the stretch of a heavy atom's bond to one of its light atoms can be several times too low. The layer's copies are spectators, and whatever the equation names is added to them. Every structure has that same count, which stay whole on the slab but are arranged anew, and its energy is taken against the layer alone, as its own search arranged it, which needn't be the lowest way. What is added can squeeze the spectators into the rest of a small cell, which can cost more than on a wide face at this coverage. Only a metal atom that is added, bare or in a complex, may bond to spectators, and not if one of its ligands is their like. Any other bond to one counts as another species, and so as another step. Whether such a layer would form, or last at a process's temperature, isn't tested here. Each reactant and product is at its lowest found, in a cell of its own with the whole layer. But Rh(EtCp)(chd)* was sought by landing the free molecule, so a lower form may lie behind a barrier. A path may pass through such a form, and the values still count from the given one.", "the_layer_alone_in_rev-vdW-DF2": {"copies_by_their_bonds": {"N to 3 Rh": 9}}, "search": "The learned potential PET-MAD began 64 scans, tried tops in 128 further arrangements of the spectators, and refined the lowest. DFT tried 4 of its lowest paths, and a lower one may exist. Moves between sites, of the spectators too, are taken to be faster than the step.", "known_errors": ["Against 15 barriers of small molecules on Ru, Rh, Ir and NiAl, derived from measurements (three are those of functionals that match molecular beams, one of them RPBE), the mean absolute error was 0.41 eV (46% of the mean size) in rev-vdW-DF2, 0.50 (55%) in r²SCAN+rVV10, 0.35 (39%) in optB88-vdW and 0.16 (18%) in RPBE. On average rev-vdW-DF2 put the 7 from the gas 0.56 eV (77%) too low, the 5 splittings on the surface 0.29 eV (31%) too low and the 3 recombinations 0.28 eV (22%) too high. In rev-vdW-DF2, 29 differences between them of over 0.2 eV (0.87 on average) were 58% off, and 86% had the right sign. So rev-vdW-DF2 missed our pass mark (0.2 eV and 25%, with differences under 50% off and 85% right in sign). RPBE met it. Trends between faces are barely tested. No measured case had a halogen, a precursor or a large ligand, or was on Mo or a silicide.", "In all 26 whole reactions that were checked against tabulated enthalpies (of metal halides, carbonyls and RuO₄), all four methods put the way from the gaseous precursor to the film too far uphill, by a mean 1.6 to 1.9 eV a molecule (47% to 57% of the mean size). Their spread doesn't show this error, and how it's shared among the steps is unknown.", "That check is of clean faces. Among spectators only two values were checked, water's binding among O on Ru and CO's barrier to burning among O on Rh (with 0.44 of a layer, against the measured 0.5), and the mean absolute error was 0.18 eV (20% of the mean size) in rev-vdW-DF2, 0.33 (37%) in r²SCAN+rVV10, 0.18 (21%) in optB88-vdW and 0.27 (30%) in RPBE. These are too few for a pass.", "A lower arrangement may exist. A fragment that is no step's reactant has seldom had such a start.", "Of 161 random states and tops on covered faces, a search twice as long from another seed found one lower by over 0.1 eV for 29 (18%), by 1.12 eV at most, and only a higher one for 25. It found one for 1 of the 2 that had none.", "In 14 random cases with no spin in the narrower cells, VASP's r²SCAN+rVV10 gave the saddles' heights over their two ends within 0.008 eV of this program's on average (1.0% of their mean size), and 0.04 eV at worst."], "outcome": "On the lowest proposed path DFT couldn't converge this step's saddle, so the barrier is only an estimate, which may be too high or too low. The top is no stationary point: DFT relaxed it with its reacting coordinates held where PET-MAD's path was highest, and with springs on any other bond within the adsorbate that was about to part. Its distances from the slab were held too, as a first relaxation slid away from that point or was otherwise unsound. ", "in_rev-vdW-DF2": {"apart": {"Rh(EtCp)(chd)*": "no bond to the slab"}, "at_the_top": {"bonds_to_the_slab_Å": "none, and the nearest contact is 2.59 Å", "own_bonds_Å": {"C2–C6": 1.53, "Rh1–C9": 2.26, "C6–C9": 1.5, "Rh1–C10": 2.19, "C9–C10": 1.43, "Rh1–C12": 2.25, "C10–C12": 1.44, "Rh1–C14": 2.19, "C12–C14": 1.42, "Rh1–C16": 2.17, "C9–C16": 1.44, "C14–C16": 1.47, "Rh1–C18": 2.13, "C18–C20": 1.46, "C20–C22": 1.35, "C22–C24": 1.5, "C24–C27": 1.53, "Rh1–C30": 2.03, "C18–C30": 1.44, "C27–C30": 1.51}, "bader_charge_e": -0.05, "bader_charges_e": {"Rh1": 0.4, "C2": 0.03, "C6": 0.06, "C9": -0.06, "C10": -0.12, "C12": -0.1, "C14": -0.08, "C16": -0.09, "C18": -0.15, "C20": -0.04, "C22": -0.06, "C24": 0.05, "C27": 0.06, "C30": -0.16}, "work_function_eV": {"the_layer_alone": 3.68, "with_it": 3.87}, "wavenumbers_cm-1": "18 26 37 41 47 56 68 86 87 116 148 156 196 212 259 268 317 328 347 368 421 446 480 505 548 561 577 622 686 719 756 774 794 818 823 842 850 883 887 891 894 928 944 965 975 990 1007 1018 1041 1042 1048 1064 1092 1139 1147 1182 1196 1216 1246 1281 1285 1293 1314 1328 1350 1361 1368 1376 1388 1409 1424 1431 1437 1454 1459 1607 2757 2854 2865 2868 2927 2936 2939 2954 2974 2995 3003 3045 3050 3069 3129 3136 3148", "to_the_nearest_spectators_Å": ["Rh1–H(l) 2.27", "H7–H(l) 2.29", "C18–H(l) 2.46"]}}, "notes": ["Rh(EtCp)(chd)* is bound differently on the clean face (C to 1 Rh (×4)), so the two faces' values are of unlike states.", "In RPBE the reactant lies above the free molecule at this structure, so barriers and rates from that state mean little there."], "run_times": ["a search for a fragment's layers with the learned potential PET-MAD (162 atoms): 2,649 s on 16 vCPUs (AMD EPYC).", "anneals by molecular dynamics, and relaxations with a learned potential, and not DFT (118 atoms): 111 s on one shared H100.", "relaxations with a learned potential, and not DFT (118 atoms): 1 s on one shared H100.", "rev-vdW-DF2 relaxation of a slab in our DFT code, 4 runs (118 atoms): 83 to 121 s each on 16 vCPUs (AMD EPYC).", "rev-vdW-DF2 single point on a slab in our DFT code, with a search for lower electronic states, 4 runs (118 to 149 atoms): 78 to 1,152 s each on 16 vCPUs (AMD EPYC).", "a search for a fragment's poses with the learned potential PET-MAD (131 atoms): 1,600 s on 16 vCPUs (AMD EPYC).", "a search for a step's saddles with the learned potential PET-MAD, 2 runs (131 to 149 atoms): 7,270 to 8,790 s each on 16 vCPUs (Intel Xeon).", "a search for a fragment's poses among spectators with the learned potential PET-MAD (149 atoms): 997 s on 16 vCPUs (Intel Xeon).", "rev-vdW-DF2 search for a saddle and its ends in our DFT code, with the learned potential PET-MAD choosing the steps (149 atoms): 14,907 s on 16 vCPUs (AMD EPYC).", "r²SCAN+rVV10 single point on a slab in our DFT code, with a search for lower electronic states, 2 runs (118 to 149 atoms): 411 to 469 s each on 16 vCPUs (AMD EPYC).", "optB88-vdW single point on a slab in our DFT code, with a search for lower electronic states, 2 runs (118 to 149 atoms): 148 to 245 s each on 16 vCPUs (AMD EPYC, Intel Xeon).", "RPBE single point on a slab in our DFT code, with a search for lower electronic states, 2 runs (118 to 149 atoms): 116 to 172 s each on 16 vCPUs (AMD EPYC, Intel Xeon).", "rev-vdW-DF2 relaxation of a held top in our DFT code, with the learned potential PET-MAD choosing the steps (149 atoms): 349 s on 16 vCPUs (AMD EPYC).", "rev-vdW-DF2 force constants of an adsorbate by finite differences in our DFT code, 6 runs (149 atoms): 1,256 to 2,524 s each on 16 vCPUs (AMD EPYC, Intel Xeon)."]}